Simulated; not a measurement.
{"formula": "ScAl2CON", "space_group": "R-3m", "property": "lattice thermal conductivity", "of": {"temperature_K": 600}, "method": {"name": "the phonons' Boltzmann equation with three-phonon, four-phonon and isotope scattering, and wave-like tunnelling between branches, on forces from r²SCAN", "program": "The DFT code, phono3py 4.13 and FourPhonon 1.3, with our own scripts for the force constants", "known_error": "In our test of r²SCAN near 300 K on 44 crystals that are bonded in three dimensions, it lay typically 13% above single crystals' measured values and 50% above polycrystals', and one in ten was off by a factor of 2."}, "notes": ["The crystal is taken as perfectly ordered, and any mixing of its elements on one kind of site, as in a solid solution, would usually lower the conductivity, and greatly if their masses differ widely.", "The conductivity is a mean over directions, for the perfect lattice as it is at 0 K, whether or not that survives to this temperature.", "The force constants were fitted to the forces in 90 randomly displaced supercells, with Born charges found by perturbation theory with r²SCAN.", "The strongest bonds set the cubic forces' share, which says little of a loosely held atom.", "The carriers' medians are weighted by the heat that each mode carries, and that of the free path needn't be the product of the other two. These medians follow whichever modes still carry the heat, so more scattering can raise them.", "Branches are counted from the lowest at each wavevector.", "The phonons' mesh has 675 wavevectors, and a listed mode's share of the heat is that of all its equivalent wavevectors together. The modes nearest Γ also stand for the longer waves that the mesh misses, so their shares, and those of the lowest frequencies, depend on the mesh.", "Tunnelling between branches is in the conductivity, and is left out of the shares of the heat and of the medians.", "The grains' walls are taken to scatter every phonon. The values by axis within one grain have the bulk crystal's tunnelling.", "An element's sites are numbered in the order in which the structure lists them.", "Wavevectors q are in the reciprocal axes of the conventional cell."], "caution": "The crystal's structure or ground state is in some doubt; see the notes after the results.", "structure": {"cell": {"a": 3.226, "c": 44.404}, "sites": [["Sc", "3a", 0, 0, 0], ["Sc", "3b", 0, 0, 0.5], ["Al", "6c", 0, 0, 0.1172], ["Al", "6c", 0, 0, 0.2686], ["C", "6c", 0, 0, 0.1996], ["O", "6c", 0, 0, 0.3104], ["N", "6c", 0, 0, 0.0734]], "relaxed_in": "r²SCAN", "starting_structure": "a calculated one from the Materials Cloud three-dimensional crystals database, as copied in the data set Massive Atomic Diversity"}, "values": {"conductivity_W_per_m_K": 13, "conductivity_by_axis_W_per_m_K": {"a": 15, "b": 15, "c": 9.6}, "isotopically_pure_conductivity_W_per_m_K": 13, "conductivity_in_100_nm_grains_W_per_m_K": 8.7, "conductivity_by_axis_within_one_100_nm_grain_W_per_m_K": {"a": 10, "b": 10, "c": 5.4}, "frequency_below_which_heat_is_carried_in_100_nm_grains_cm-1": {"50%": 196, "90%": 417}, "percent_of_heat_by_the_lowest_three_branches_in_100_nm_grains": 33, "lattice_thermal_diffusivity_mm2_per_s": 3.9, "isochoric_heat_capacity_MJ_per_m3_K": 3.34, "heat_carriers": {"median_free_path_nm": 27, "median_speed_km_per_s": 5.3, "median_lifetime_ps": 4.7, "percent_of_heat_capacity_that_carries_half_the_heat": 0.71}, "frequency_below_which_heat_is_carried_cm-1": {"50%": 112, "90%": 359}, "percent_of_heat_by_frequency_cm-1": {"0 to 50": 15, "50 to 100": 26, "100 to 150": 15, "150 to 200": 9, "200 to 250": 8, "250 to 300": 8, "300 to 350": 7, "350 to 400": 3, "400 to 450": 3, "over 450": 5}, "percent_of_heat_by_branch": {"1": 14, "2": 21, "3": 15, "4": 6, "5": 11, "6": 4, "7 to 36": 30}, "modes_that_carry_the_most_heat": [{"branch": 3, "at": "q = (1/15, 0, 0)", "equivalent_wavevectors": 6, "frequency_cm-1": 82, "speed_km_per_s": 9.9, "lifetime_ps": 15, "percent_of_heat": 5.9}, {"branch": 2, "at": "q = (1/15, 0, 0)", "equivalent_wavevectors": 6, "frequency_cm-1": 50, "speed_km_per_s": 6.1, "lifetime_ps": 40, "percent_of_heat": 5.8}, {"branch": 1, "at": "q = (1/15, 0, 0)", "equivalent_wavevectors": 6, "frequency_cm-1": 49, "speed_km_per_s": 6.1, "lifetime_ps": 34, "percent_of_heat": 5.1}, {"branch": 2, "at": "q = (1/15, 0, 1)", "equivalent_wavevectors": 6, "frequency_cm-1": 70, "speed_km_per_s": 6.1, "lifetime_ps": 34, "percent_of_heat": 4.5}, {"branch": 5, "at": "q = (0, 1/15, 1)", "equivalent_wavevectors": 6, "frequency_cm-1": 111, "speed_km_per_s": 9.9, "lifetime_ps": 12, "percent_of_heat": 4.0}, {"branch": 3, "at": "q = (0, 0, 1)", "equivalent_wavevectors": 2, "frequency_cm-1": 68, "speed_km_per_s": 9.1, "lifetime_ps": 22, "percent_of_heat": 2.7}, {"branch": 2, "at": "q = (0, 0, 1)", "equivalent_wavevectors": 2, "frequency_cm-1": 46, "speed_km_per_s": 5.9, "lifetime_ps": 42, "percent_of_heat": 2.2}, {"branch": 1, "at": "q = (0, 0, 1)", "equivalent_wavevectors": 2, "frequency_cm-1": 46, "speed_km_per_s": 5.9, "lifetime_ps": 42, "percent_of_heat": 2.2}], "heat_capacity_weighted_anharmonic_linewidth_percent_of_frequency": 2.1, "cubic_forces_at_classical_thermal_displacements_percent_of_harmonic": 19, "four_phonon_percent_of_heat_carrying_phonons_scattering": 7, "tunnelling_percent_of_conductivity": 5}, "ground_state": {"method": "r²SCAN", "program": "dft", "energy_above_hull_meV_per_atom": 24, "magnetic_order": "none"}, "notes_on_the_results": {"notes": ["The conductivity would be 7% higher without four-phonon scattering, and unchanged in the relaxation-time approximation.", "Our own correction for the longest sound waves, which phono3py's mesh samples poorly, gives 15% of the conductivity.", "Tunnelling isn't calculated again for the mean values without four-phonon scattering, with one isotope of each element and in grains, but is held at 0.60 W/(m K).", "By the fitted force constants, the lowest optical mode at Γ is 116 cm⁻¹, moving the atoms mostly perpendicular to c, with 65% of its kinetic energy on Sc (40% on Sc1 and 25% on Sc2), 15% on O and 13% on Al (12% on Al1); and the lowest mode of the waves that double the cell, at q = (0, 0, 3/2), is 65 cm⁻¹, moving the atoms mostly perpendicular to c, with 45% of its kinetic energy on Al (31% on Al1 and 14% on Al2), 33% on Sc (33% on Sc2) and 14% on C.", "A separate calculation of its harmonic spectrum, by frozen waves, found no imaginary mode at its own wavevectors.", "The remaining notes are on the crystal's structure and ground state.", "In r²SCAN, a gap as narrow as this crystal's is often half the real one, or less."]}, "run_times": {"this_property": ["Drawing of randomly displaced supercells: 1 s on 4 vCPUs (AMD EPYC).", "r²SCAN single point, 59 runs: from 10 s (36 atoms, 48 k-points) to 30 s (60 atoms, 30 k-points) on 16 vCPUs, summing to 19 min.", "r²SCAN single point, 33 runs: from 24 s (36 atoms, 48 k-points) to 4.4 min (60 atoms, 72 k-points) on 4 vCPUs, summing to 37 min.", "r²SCAN single point, 2 runs: 3 s (48 atoms, 40 k-points) and 3 s (60 atoms, 30 k-points) on one H100 GPU.", "r²SCAN DFPT permittivity and Born charges with their ground state (12 atoms, 200 k-points, 675-point k-mesh for the density and further k-points of its own for the field's response): 39 s on 16 vCPUs (AMD EPYC).", "phono3py and FourPhonon, phonon Boltzmann transport with three-phonon scattering and randomly sampled four-phonon processes, after a fit of force constants to given forces (12 atoms, 675 three-phonon q-points): 3.1 min on 16 vCPUs (AMD EPYC).", "Together these used 8.6 vCPU-hours and 6 s of an H100."]}}